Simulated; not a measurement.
{"film": "amorphous Ga–Zn oxide (Ga:Zn = 1:5)", "defect": "one added H", "series": "Added H atoms in amorphous Ga–Zn oxide (Ga:Zn = 1:5), from site to site", "method": "Plane-wave PAW DFT in our DFT code, at the one k-point (¼, ¼, ¼) and at the film's own fixed lattice. r²SCAN found the structures, with the middle of a smooth cutoff at 330 eV in the searches and then at 540 eV. HSE06, DD-PBE0 and HISS are single points at those structures, at 510 eV. DD-PBE0 has 1/ε∞ = 0.288 of exact exchange, by the film's calculated ε∞, and HISS is a double range-separated hybrid. An even number of electrons was relaxed without spin, and then tested for a lower magnetic state in r²SCAN, but in the hybrids only at saddles with a narrow gap. \"HSE06, relaxed\" is no single point, but has each structure converged again in HSE06. At each charge DFT relaxed starting structures about the site, and for a full shell that stayed there a learned potential proposed more. The lowest form at the site was taken, which needn't be the lowest in the cell. Where hops were searched, it then settled, step by step, into any lower minimum that it reaches with its electrons kept, either over less than 0.2 eV or, if that minimum is no hop away, by a way no higher than its lowest hop. Values are for the settled form unless they say otherwise. H was searched throughout one sphere, of radius 3.5 Å about an O, so its forms lie at different places. At +1 it's a hydroxyl. At −1 it was searched as H⁻ on metal, and separately as a hydroxyl beside two electrons that metals trap within 4.2 Å of the H, and a level takes the lower of those in each method unless it says otherwise. That second search mostly began by drawing two metals together as the O between them made way. It had no learned potential, hops or settling, so how fast its form arises is unknown, and charge 0 wasn't started from it. A formation energy has the Fermi level at the conduction edge, counts O from ½O₂ and H from ½H₂ at rest, and has Kumagai and Oba's correction for a charge's images. A level (q/q′) is the Fermi level at which those charges tie. Levels are counted from the same method's conduction edge in the perfect cell, with its atoms at rest, so a negative one is in the gap and a positive one in the band. That edge is at Γ, from a 2×2×2 mesh. Electrons that spread over more than a quarter of the atoms are the band's, and give no value. Atoms' shares and charges, lengths and harmonic wavenumbers are r²SCAN's. A free energy adds the ideal gas and three modes for each atom that comes or goes, and no other change in the film's vibrations or edges. To see whether the glass itself had relaxed, each full shell's form was undone, with any missing O put back in the best of up to 25 holes. A form one hop away wasn't, and may include such a gain. It's the end of one of the lowest few hops, and others may end lower. In, Ga and Zn count as bonded to O within 2.65, 2.35 and 2.5 Å, and to H within 2.45, 2.2 and 2.25. A bond to O is broken or made if it passes that by 0.15 Å on both sides. Coordinates are in Å from the O, the vacant site, the H or the middle of two H.", "film's_making": "The film is modelled by 7 cubic, periodic and stoichiometric cells of 150 atoms, with no surface and no hydrogen of their own. A learned potential cooled each from a melt, at 30 K/ps from 1,900 to 700 K, at no pressure. Most compositions were cooled more slowly, but those like this one then tend to crystallise. 1 more of this film's cells was dropped for beginning to crystallise. r²SCAN relaxed the cells to zero pressure, though a cube keeps a shear stress of about 1 GPa, and aged them: it put a vacancy (neutral, and +2) or a proton at each O, or a hydride beside each metal atom, relaxed, undid that and relaxed again, and kept any form that was over 0.04 eV lower with no O–O or metal–metal bond. A wider search can still find lower ones. A sputtered or ALD film isn't made so, and its structure may differ.", "known_errors": "At 34 sites r²SCAN's search was repeated with twice the effort and another seed. Of their 60 forms, 49 kept their energy within 0.05 eV. Seven came out lower, by up to 0.4 eV (about 30% of r²SCAN's gap), and four higher, by up to 0.75. Forms in five compositions were relaxed again in cells eight times as large, in r²SCAN at the lower cutoff and with no new search. Some bare vacancies then gave their electrons to the band, and fell by 0.4 to 1.5 eV (30% of r²SCAN's gap or more), so the small cell can hold forms that a film wouldn't. They were all three neutral ones whose filled level lay within 0.3 eV of the conduction edge, three of 13 from there to 0.7, and seven of nine at +1 within 0.6, but none of 13 deeper forms. With electrons kept at the defect, 39 levels moved by 0.05 eV (root mean square; 4% of that gap), and 81 formation energies by 0.06, but 20 others, in which more than five atoms move over 0.5 Å, by 0.18 (15%). At the same structures, 16 r²SCAN levels differed in VASP by 0.04 eV, and 40 formation energies by 0.07 (root mean squares; 3 and 5% of the gap). From each method's conduction edge, 29 levels lay on average 0.57 eV higher in r²SCAN than in the RPA with G₀W₀'s edge, and 0.40 higher in HSE06 (19 and 14% of G₀W₀'s gap). DD-PBE0's and HISS's differed from the RPA's by 2 and 5% of it (root mean squares), though their gaps are 17% wider. Those tests were made before the hydroxyl was searched at −1. With about twice the starts its energy stayed within 0.05 eV at 17 of 24 sites, fell at six, by up to 0.3 eV (about 25% of r²SCAN's gap), and rose at one, by 0.4. A site then also starts from the whole cell's other minima, which lowered about one in eight, by a median of 0.3 eV and up to 1.2. Others may be missed by as much. In cells eight times as large, 20 forms with two electrons trapped beside one H were relaxed again too. Five of the nine whose filled level lay over r²SCAN's conduction edge or within 0.3 eV of it gave them to the band, but none of 11 deeper ones. With their electrons kept, their levels moved by 0.05 eV (root mean square; 3% of r²SCAN's gap). With the hydroxyl, 13 r²SCAN levels differed in VASP by 0.02 eV (2% of the gap), and 11 lay on average 0.57 eV over the RPA's, HSE06's 0.36 over, DD-PBE0's 0.04 under and HISS's 0.06 over (19, 12, 1 and 2% of G₀W₀'s gap). The correction for images puts its whole charge at the H, which by a model of two point charges lowers its level by about 0.02 eV.", "lab_check": "We found no measured thermodynamic level or formation energy of this defect in an amorphous film, so those and their trends with composition are unchecked. r²SCAN and HSE06 make H a shallow donor in crystalline ZnO, In₂O₃ and β-Ga₂O₃, as H or muonium is observed to be, while DD-PBE0 and HISS put its (+1/−1) level 0.3 eV under β-Ga₂O₃'s conduction edge. In dense amorphous InGaZnO₄ each method makes the lowest H⁺ stabler than the lowest H⁻ up to the conduction edge, in all eight cells, and in HSE06 no neutral atom was stable at any of 58 sites, as measured carriers and muons imply. A hydroxyl beside two trapped electrons, which was searched after that check, is stabler than the cell's lowest H⁺ at the edge in one of them in DD-PBE0 and HISS, and in none in r²SCAN or HSE06. With no bar set, H⁻'s filled level there (at the 50 or so sites where it stood out from the valence band) was on average 27% shallower in HSE06 than a measured state that grows with H but may be OH's, and 3 to 6% deeper in HISS and DD-PBE0. Five of hydrogen's harmonic wavenumbers in crystalline ZnO and In₂O₃ were 5.3% from measured ones in r²SCAN (root mean square, with the stretches' anharmonicity taken out), which just misses our bar of 5%. HSE06's gap of amorphous InGaZnO₄ is 21% under measured ones, and DD-PBE0's and HISS's are 8 to 9% over.", "cell": {"atoms": "Ga12 Zn60 O78", "side_Å": 12.24, "film's_density_g/cm³": 5.27}, "site": "cell 6, site 100, an O that was chosen at random, apart from its cell's others, but its defect then led to a lower form of the cell, in which it needn't be a typical one", "cell's_gap_eV": {"r²SCAN": 1.28, "HSE06": 2.45, "DD-PBE0": 3.52, "HISS": 3.33, "HSE06, relaxed": 2.47}, "calculated_static_permittivity_in_the_correction": 11.1, "charges": [{"charge": "+1", "starting_structures": "51, of which 10 went to another place or bonding", "hydrogen_is": "a hydroxyl", "hydrogen": [{"nearest_O_Å": 0.987, "next_O_Å": 1.68, "between_those_O_Å": 2.62, "nearest_O's_metals": "Ga at 1.84 Å (4 O), Zn at 2.03 Å (4 O)", "Bader_charge_e": 0.62}], "from_the_chosen_site_Å": 3.53, "film's_change": {"furthest_move": "Zn by 0.61 Å", "move_over_0.5_Å": "1 Zn", "bonds_broken": "1 Zn–O"}, "atoms_within_3.5_Å_xyz": "H 0.00 0.00 0.00; O -0.19 -0.91 0.33; O -0.32 1.54 -0.57; Zn 1.66 1.63 0.13; Zn -2.12 1.06 0.14; Zn -1.53 -1.60 -1.02; Ga 0.99 -2.19 0.95; O -2.30 0.14 1.86; Zn 0.08 1.91 -2.49; O -2.94 -0.21 -1.09; O -0.43 -1.86 -2.51; O 3.02 0.72 -0.86; Zn -1.90 -1.83 1.96; O 2.63 -1.61 1.38; O 2.26 1.60 2.02; O 1.30 0.40 -3.21", "H's_wavenumbers_cm⁻¹": [3225, 1036, 727], "formation_energy_eV": {"r²SCAN": -0.88, "HSE06": -0.66, "DD-PBE0": -0.24, "HISS": -0.41, "HSE06, relaxed": -0.65}, "of_which_the_images'_correction_in_r²SCAN_eV": 0.15, "to_add_for_a_free_energy_eV": {"for its H, against 0.05 bar of H₂": {"100 °C": 0.43, "250 °C": 0.55}}}, {"charge": "0", "searched_without": "any start from the hydroxyl beside trapped electrons, which with one electron may be a form too, and the lowest", "starting_structures": "2, of which 1 gave electrons to the conduction band", "hydrogen_is": "H on metal", "hydrogen": [{"nearest_O_Å": 2.445, "its_metals": "Zn at 1.69 Å (3 O), Zn at 1.70 Å (4 O)", "Bader_charge_e": -0.3}], "from_the_chosen_site_Å": 3.43, "film's_change": {"furthest_move": "Zn by 1.80 Å", "move_over_0.5_Å": "1 Zn", "bonds_broken": "4 Zn–O", "bonds_made": "2 Zn–O"}, "formation_energy_eV": {"r²SCAN": 1.51, "HSE06": 2.04, "DD-PBE0": 2.14, "HISS": 2.34}}, {"charge": "−1", "searched_as": "H⁻ on metal", "starting_structures": "45, of which 16 went to another place or bonding and 5 gave electrons to the conduction band", "hydrogen_is": "H on metal", "hydrogen": [{"nearest_O_Å": 2.612, "its_metals": "Zn at 1.66 Å (3 O), Zn at 1.68 Å (4 O)", "Bader_charge_e": -0.4}], "from_the_chosen_site_Å": 3.63, "film's_change": {"furthest_move": "O by 0.61 Å", "move_over_0.5_Å": "2 O", "bonds_broken": "2 Zn–O"}, "atoms_within_3.5_Å_xyz": "H 0.00 0.00 0.00; Zn 0.73 0.75 -1.29; Zn -0.21 -1.51 -0.71; O 1.99 -1.70 -0.09; O -0.88 1.16 -2.37; Ga -2.37 0.82 -1.37; O -2.29 1.70 0.20; O -2.20 -1.04 -1.52; O 0.95 2.62 -0.71; O -0.63 -2.92 0.57; O 1.98 0.93 2.20; Zn -0.94 3.05 -0.07; Zn 3.04 -0.48 0.99; Zn 1.60 2.61 1.12; O 0.31 -1.81 -2.70; O 2.25 0.41 -2.41; Zn 1.24 -2.75 1.41; Zn 0.68 0.08 3.37; O 0.56 -1.77 2.93", "H's_wavenumbers_cm⁻¹": [1388, 1282, 697], "highest_filled_Kohn–Sham_level_with_over_8%_on_H,_where_near_or_over_the_valence_edge_eV": {"HSE06": -2.22, "DD-PBE0": -3.28, "HISS": -3.04, "HSE06, relaxed": -2.17}, "formation_energy_eV": {"r²SCAN": 0.42, "HSE06": 0.21, "DD-PBE0": -0.28, "HISS": -0.34, "HSE06, relaxed": 0.18}, "of_which_the_images'_correction_in_r²SCAN_eV": 0.16, "to_add_for_a_free_energy_eV": {"for its H, against 0.05 bar of H₂": {"100 °C": 0.33}}}, {"charge": "−1", "searched_as": "a hydroxyl beside two trapped electrons", "starting_structures": "88, of which 21 gave electrons to the conduction band, 5 trapped their charge elsewhere in the film and 4 went to another place or bonding", "hydrogen_is": "a hydroxyl", "hydrogen": [{"nearest_O_Å": 0.99, "next_O_Å": 1.7, "between_those_O_Å": 2.63, "nearest_O's_metals": "Zn at 2.00 Å (3 O), Zn at 2.10 Å (4 O), Zn at 2.20 Å (5 O)", "Bader_charge_e": 0.6}], "trapped_electrons": {"of_the_highest_filled_level": "Zn with 3 O has 11% (and gains 0.46 e), Ga with 3 O has 9% (and gains 0.53 e), Zn with 3 O has 8% (and gains 0.29 e)", "closest_of_those_metals": "Zn–Zn at 2.52 Å, against 3.47 in the perfect film"}, "from_the_chosen_site_Å": 2.86, "film's_change": {"furthest_move": "O by 3.18 Å", "move_over_0.5_Å": "3 O and 2 Zn", "bonds_broken": "1 Ga–O and 6 Zn–O", "bonds_made": "4 Zn–O"}, "atoms_within_3.5_Å_xyz": "H 0.00 0.00 0.00; O 0.67 -0.73 0.04; O -1.33 0.86 -0.61; Zn -0.73 -2.10 -0.35; Zn 0.05 2.20 -0.88; Zn 1.37 -0.77 2.02; Ga -1.55 -0.31 -2.02; Zn 1.79 -0.61 -1.85; O 1.80 1.43 -1.50; O -1.41 -1.81 1.66; O 0.88 2.64 0.87; Zn 2.56 1.70 0.28; O 0.03 -0.42 -3.08; Zn -2.93 1.27 0.49; Zn -1.45 -0.28 2.88; O 3.01 0.10 1.40; O -1.96 1.54 2.30", "H's_wavenumbers_cm⁻¹": [3200, 1081, 1023], "trapped_electrons'_Kohn–Sham_level_eV": {"r²SCAN": -0.93, "HSE06": -1.8, "DD-PBE0": -2.79, "HISS": -2.49, "HSE06, relaxed": -1.75}, "formation_energy_eV": {"r²SCAN": 0.46, "HSE06": 0.23, "DD-PBE0": -0.19, "HISS": 0.0, "HSE06, relaxed": 0.21}, "of_which_the_images'_correction_in_r²SCAN_eV": 0.13, "relaxed_at_+1,_in_r²SCAN_at_the_lower_cutoff": {"over_the_form_given_at_+1_eV": 2.82, "film's_furthest_atom_from_its_first_place_Å": 2.99}}], "level_(+1/−1)_from_the_conduction_edge_eV": {"r²SCAN": 0.65, "HSE06": 0.43, "DD-PBE0": -0.02, "HISS": 0.03, "HSE06, relaxed": 0.42}, "that_level_with_each_form_at_−1_eV": {"searched as H⁻ on metal": {"r²SCAN": 0.65, "HSE06": 0.43, "DD-PBE0": -0.02, "HISS": 0.03, "HSE06, relaxed": 0.42}, "searched as a hydroxyl beside two trapped electrons": {"r²SCAN": 0.67, "HSE06": 0.45, "DD-PBE0": 0.03, "HISS": 0.2, "HSE06, relaxed": 0.43}}, "stable_charge_at_the_conduction_edge,_before_any_hop": {"r²SCAN": "+1", "HSE06": "+1", "DD-PBE0": "−1", "HISS": "+1", "HSE06, relaxed": "+1"}, "those_methods_agree_on_it": false, "notes": ["Adding this defect and undoing it lowered the cell by 0.15 eV in r²SCAN, so the search began again from the lower cell, in which the chosen O may have moved, and all values are counted from that.", "At charge +1, it settled outside the places or the bonding that were searched, and the values are for where it went.", "At charge +1, the film doesn't go back once the defect is undone, but in r²SCAN stays 0.12 eV over where it began.", "At charge 0, the program warns of unconfirmed_state in relaxed HSE06.", "At charge 0, relaxing in HSE06 led to another structure, with a move of 1.8 Å, so that has no value.", "In the first form at −1, it settled outside the places or the bonding that were searched, and the values are for where it went.", "In the second form at −1, the film doesn't go back once the defect is undone, but in r²SCAN stays 3.24 eV over where it began."], "note_on_the_runs": "A run of rough relaxations has up to four, with the time of all and the steps of the longest.", "run_times": ["rough r²SCAN relaxations of a search, in our DFT code, 76 runs (150 to 151 atoms): 61 to 1,876 s each on 4 vCPUs (AMD EPYC, Intel Xeon).", "relaxations with a learned potential, and not DFT, 6 runs (151 atoms): 5 to 6 s each on one shared H100.", "r²SCAN relaxation and single point, in our DFT code, 3 runs (150 atoms): 140 to 641 s each on 8 vCPUs (AMD EPYC, Intel Xeon).", "rough r²SCAN relaxations of a search, in our DFT code, 2 runs (151 atoms): 238 to 254 s each on 8 vCPUs (AMD EPYC, AMD EPYC 9755).", "rough r²SCAN relaxations of a search, in our DFT code, 39 runs (150 to 151 atoms): 8 to 34 s each on one H100.", "r²SCAN relaxation and single point, in our DFT code, 6 runs (150 to 151 atoms): 11 to 21 s each on one H100.", "single points in HSE06, DD-PBE0, HISS, with the search for lower states, in our DFT code, 5 runs (150 to 151 atoms): 34 to 173 s each on one H100.", "HSE06 relaxation and single point, in our DFT code, 5 runs (150 to 151 atoms): 20 to 71 s each on one H100.", "r²SCAN force constants by finite differences, in our DFT code, 3 runs (151 atoms): 294 to 576 s each on 8 vCPUs (AMD EPYC 9755).", "the molecule H₂ in each method, in our DFT code (2 atoms): 46 s on one H200.", "single points in r²SCAN, HSE06, DD-PBE0, HISS, with the search for lower states, in our DFT code (150 atoms): 95 s on one H100.", "single points in HSE06, with the search for lower states, in our DFT code (150 atoms): 31 s on one H100."]}